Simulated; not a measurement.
{"formula": "SmMn4Al8", "space_group": "I4/mmm", "property": "magnetic moments under pressure", "method": {"name": "r²SCAN, from cells of slightly less and more volume with the shape and atoms relaxed, at 0 K", "program": "our DFT code", "known_error": "In our tests of r²SCAN on three strongly magnetic metals, the net moment's fall with pressure was within 12% of the measured one in two of them, but three times too small in YFe₂, and in 29 crystals whose d ln m/d ln V was 1 or more, another meta-GGA found no magnetic order in half, and typically differed by a factor of two in the rest; none of those tests used our PAW files with 4f in the core."}, "notes": ["The remaining notes are on the crystal's structure and ground state.", "Sm is calculated as trivalent, with its 4f electrons held in the core, so their moment and levels are left out. Its PAW file is pslibrary's, regenerated with an added f projector that was set by agreement with VASP.", "A non-collinear magnetic order, of which none was calculated, may be lower.", "r²SCAN can give a metal moments that are too large, or that the real one lacks, and can choose the wrong order."], "caution": "The crystal's structure or ground state is in some doubt; see the notes after the results.", "structure": {"cell": {"a": 8.939, "c": 5.104}, "sites": [["Sm", "2a", 0, 0, 0], ["Mn", "8f", 0.25, 0.25, 0.25], ["Al", "8i", 0.3434, 0, 0], ["Al", "8j", 0.2774, 0.5, 0]], "relaxed_in": "r²SCAN", "starting_structure": "a calculated one from the Materials Project"}, "values": {"log_moment_slope_with_log_volume": 1.37, "hydrostatic_bulk_modulus_GPa": 94.0}, "ground_state": {"method": "r²SCAN", "program": "our DFT code", "energy_above_hull_meV_per_atom": 0, "magnetic_order_without_4f_moments": "antiferromagnetic"}, "notes_on_the_results": {"notes": ["With 2% less and more volume (steps of 0.02 in ln V), and the shape and atoms relaxed, in the same magnetic order, the pressure changes by +1.97 and −1.79 GPa, which is a bulk modulus of 94.0 GPa. Each 1% of volume changes a by 0.31% and c by 0.38%.", "The integral of the spin density's size, which is 1.03 μB per atom, changes by −2.78% when squeezed and by +2.71% when stretched, so d ln m/d ln V is 1.37.", "The remaining notes are on the crystal's structure and ground state.", "Against the structure on which the magnetic orders were first compared, the lowest one's relaxation strains the crystal by up to 2.1%."]}, "run_times": {"this_property": ["Our DFT code, r²SCAN relaxation in a fixed cell, 5 runs (26 atoms, 250 k-points, spin-polarised): from 29 s (1 step) to 66 s (3 steps) on 16 vCPUs (AMD EPYC), summing to 3.9 min."]}}